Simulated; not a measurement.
{"formula": "MoSeS", "space_group": "P-6m2", "property": "point defect", "of": {"defect": "F on Se's site"}, "method": {"name": "DD-RSH-CAM supercell at one k-point, with the atoms held where r²SCAN+rVV10 left them after a search in PBEsol, and corrected for its size", "program": "VASP 6.6.1, with our DFT code for the band gap and the permittivities, and pydefect 0.10.1 for the correction", "known_error": "Seventeen donors' levels were 0.19 eV from measured ones on average, but the six deeper than 0.1 eV were 0.4 off and the worst 1.7."}, "notes": ["Charges from +1 to −1 were calculated, in a supercell of 54 atoms whose images lie 9.7 Å apart. There, at one mean-value k-point, away from Γ, VASP relaxed eleven defect structures with PBEsol, and then, with r²SCAN+rVV10, the best at each charge that the defect held. A relaxation stops, often at its first step in the second functional, once it is predicted to gain under 4 meV more in the first or 8 meV in the second, and that gain is counted. One that runs out of steps may have up to 50 meV left. The size correction (after Kumagai and Oba) uses a static permittivity of 6.4 to 15.8 by axis.", "VASP then ran DD-RSH-CAM on three of the defect's structures and on the perfect cell, with the atoms held. Those are the states that were stable in r²SCAN or might become so, and the hybrid hasn't tested any other charge. The valence-band top is the perfect cell's highest level, moved by r²SCAN's step from its k-point to the true top, and the gap of 1.0 eV is DD-RSH-CAM's by our DFT code. DD-RSH-CAM's share of exact exchange falls from 100% at short range to 8% at long range, which is the inverse of the crystal's electronic permittivity, and is half way between at 0.4 Å. Where a band edge is made of d levels whose shell isn't full, DD-RSH-CAM's gap can be far too wide: by 1 to 3 eV in the monoxides from MnO to NiO (Liu et al., 2020, J. Phys.: Condens. Matter 32, 015502). In our tests it is 0.7 eV too wide in TiO₂, whose shell is empty, and in LiCoO₂, whose cobalt has no moment, it is 6.5 eV where HSE06 gives 4.2.", "Only the nearest neighbours are listed, so longer bonds may be left out."], "caution": "The crystal's structure or ground state is in some doubt; see the notes after the results.", "structure": {"cell": {"a": 3.237, "c": 12.766}, "sites": [["Mo", "1a", 0, 0, 0], ["Mo", "1d", "1/3", "2/3", 0.5], ["Se", "2g", 0, 0, 0.3683], ["S", "2h", "1/3", "2/3", 0.1204]], "relaxed_in": "r²SCAN+rVV10", "starting_structure": "a calculated one from the Alexandria database"}, "values": {"host_band_gap_eV": 1.01, "stable_charges": [1, 0], "further_charges_may_be_stable": true, "transition_levels": [{"charges": "+1/0", "above_valence_band_eV": 0.84, "below_conduction_band_eV": 0.18}]}, "ground_state": {"method": "r²SCAN+rVV10", "program": "our DFT code", "energy_above_hull_meV_per_atom": 13, "magnetic_order": "none"}, "notes_on_the_results": {"notes": ["As the Fermi level rises through the gap, the defect's charge goes from +1 to 0. (+1/0) lies 0.84 eV above the valence-band top and 0.18 eV below the conduction-band bottom. No negative state was found to be stable in the gap (but no starting structure put a second electron into the first one's distortion).", "Counting from the valence-band top, the study from r²SCAN+rVV10's energies, in HSE06's gap of 1.0 eV, has (+1/0) at 0.90 eV. That puts (+1/0) 0.09 eV below HSE06's conduction-band bottom. That study's energy at a charge of 0 isn't plain r²SCAN's, whose self-interaction tends to spread a carrier. The trapped electron's energy is taken from its orbital, as calculated in the same structure without that carrier. Not all of that study's levels are settled.", "At a charge of +1, it has 3 Mo at 2.20 Å, where Se had 3 Mo at 2.51 Å, and lies 0.5 Å off the site. At a charge of 0, with one unpaired electron and 74% of the atoms' spin on one Mo, it has 3 Mo at 2.15 to 2.64 Å, where Se had 3 Mo at 2.51 Å, and lies 0.4 Å off the site.", "The remaining notes are on the crystal's structure and ground state.", "At its size, the gap in r²SCAN+rVV10 is typically 20 to 40% too narrow, by our tests, and can be under half the real one."]}, "run_times": {"this_property": ["Our DFT code, r²SCAN DFPT permittivity and Born charges with their ground state (6 atoms, 300 k-points, further k-points of its own for the field's response): 13 s on 16 vCPUs (AMD EPYC).", "Our DFT code, RPA@r²SCAN dielectric matrix at one q-point with its ground state (6 atoms, 9 k-points, 1,040 empty bands, 150 eV screening cutoff): 27 s on 16 vCPUs (AMD EPYC).", "Our DFT code, DD-RSH-CAM single point, 2 runs (6 atoms, 243 k-points): 34 to 37 s each on 16 vCPUs (AMD EPYC).", "Our DFT code, DD-RSH-CAM's screened stand-in single point with band energies (6 atoms, 243 k-points, bands at 2 k-points): 52 s on 16 vCPUs (AMD EPYC).", "Our DFT code, r²SCAN single point, 2 runs (6 atoms): 5 s (98 k-points) and 7 s (432 k-points) on 4 vCPUs (AMD EPYC).", "Our DFT code, r²SCAN single point with band energies, 3 runs (6 atoms): from 6 s (300 k-points, bands at 13 k-points) to 13 s (300 k-points, bands at 124 k-points) on 4 vCPUs (AMD EPYC), summing to 30 s.", "Our DFT code, HSE06 single point with band energies (6 atoms, 243 k-points, bands at 2 k-points): 40 s on 16 vCPUs (AMD EPYC).", "Our DFT code, HSE06 single point (6 atoms, 243 k-points): 28 s on 16 vCPUs (AMD EPYC).", "Our DFT code, r²SCAN DFPT Γ-point phonons, permittivity and Born charges with their ground state (6 atoms, 300 k-points, further k-points of its own for the field's response): 24 s on 16 vCPUs (AMD EPYC).", "pydefect, finite-size charge corrections, 14 runs: 2 to 3 s each on 4 vCPUs (AMD EPYC), summing to 35 s.", "Its runs, timed or not, include those on the perfect crystal, and the semilocal search for the defect's structures."]}}